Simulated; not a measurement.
{"reaction": "[Fe(H₂O)₆]³⁺ + C₂H₄O₇P₂⁴⁻ ⇌ [Fe(C₂H₅O₇P₂)(OH)(H₂O)₃]⁻ + 2 H₂O", "what": "Binding of C₂H₄O₇P₂⁴⁻, to give Fe(III) with 1 × 1-hydroxyethane-1,1-diphosphonate, at a net charge of −1", "ligand": {"name": "1-hydroxyethane-1,1-diphosphonate", "as_a_neutral_molecule": "C₂H₈O₇P₂", "SMILES_without_its_movable_protons,_and_with_its_donors_numbered": "[O-:1]P([O-:2])(=[O:3])C(C)([O-:7])P([O-:4])([O-:5])=[O:6]"}, "about": "An equilibrium in water at 25 °C and infinite dilution, of the sort that decides what wet etches, cleans and polishes dissolve and keep in solution. A complex here has one central atom, and is given in its lowest form found, with whatever number of bound waters that has. Ions and ligands are crossed to fill series, so many of these species would really precipitate, polymerise or react further, or form too slowly to be seen, and none of that is considered.", "series": ["Binding of C₂H₄O₇P₂⁴⁻, to give M(III) with 1 × 1-hydroxyethane-1,1-diphosphonate, at a net charge of −1", "Binding of L, with a charge of −4, to give Fe(III) with 1 × L, at a net charge of −1", "Binding of C₂H₄O₇P₂⁴⁻, to give Fe(III) with n × 1-hydroxyethane-1,1-diphosphonate, at a net charge of +3 − 4n"], "method": {"solvent": "There are two models of the water, both inside a continuum. The fuller one gives each solute 12 explicit outer waters, beyond any that are bound to its centre. The other has no outer waters. The continuum has no hydrogen bonds, and hydrates small or highly charged ions too weakly, so without outer waters a reaction that neutralises charge is often too favourable by many powers of ten.", "structures": "The learned potential OrbMol-v2, with a cheap continuum and corrections from DFT, searched the number of bound waters, the donors, the protons' places, the shape and the conformation. The lowest forms were then relaxed in B3LYP-D4 by PySCF, in C-PCM water with SMD's radii, with def2-SVP on H to F, def2-TZVP on heavier atoms (less the main groups' f functions), and diffuse functions on N, chalcogens and halogens. They were ranked by their free energy in ωB97M-V, the main method, less 8 kJ/mol for each bound water, which is our estimate of its gain from outer waters. The lowest was given outer waters, as were any close second and any likely form with one or two more bound waters, which may last only among outer ones. The lowest of those was then taken, by that method and the potential's vibrations, or by DFT's own where those were in doubt. It's used in every method. The model with no outer waters uses the form from which that cluster was begun, which needn't be its own lowest. Except under its clusters, a species is described below as it is with no outer waters.", "outer_waters": "The learned potential searched about 250 arrangements of the outer waters on that form, and B3LYP-D4 relaxed the whole of the likeliest cluster in which the solute keeps its protons and ligands. Its vibrations are from one-sided differences of DFT's forces, less the potential's estimate of their anharmonic error. A solute X has the chemical potential of X(H₂O)₁₂, less that of (H₂O)₁₂ at a twelfth of the liquid's concentration. One minimum so stands for the liquid's many arrangements. Bound waters may come off as it relaxes, which leaves more than 12 outer ones, and those further ones are subtracted at water's own chemical potential. The solute's conformation isn't searched again among the waters, so it may keep an inner hydrogen bond that they would really open. A free ligand, or an ion with only water's ligands, usually has the mean of two or three independent searches. Any CCSD(T) value with outer waters is ωB97M-V's, plus what CCSD(T) changes in the reaction without them, in which each proton is for this counted as H₃O⁺ less H₂O. There is none if a species has another form among the waters.", "free_energies": "All methods share the terms for nuclear motion: a rigid rotor with B3LYP-D4's unscaled harmonic vibrations, from differences of its forces, with Grimme's free-rotor entropy for modes under about 100 cm⁻¹. Small imaginary wavenumbers, which waters' nearly free turns often give, count as real. The terms include the spin's multiplicity and the symmetry number, which for a complex and its clusters is that of its donors on the nearest ideal polyhedron, halved if it's chiral and its ligand isn't. A linear complex has the whole molecule's, if that is larger. Other forms, conformers and orbital degeneracy aren't counted. Solutes are at 1 mol/L, and water is the pure liquid.", "stand_ins": "So it searched again, with a closed-shell element standing in for the centre, for the forms and outer waters of [Fe(C₂H₅O₇P₂)(OH)(H₂O)₃]⁻. DFT relaxed both results with the real element, and the second was taken if it was clearly lower or a new form.", "energies": "Final energies are single points by PySCF, in the def2-TZVPD basis with density fitting, in SMD's continuum of water at 25 °C, with SMD18's radii for Br and I and at least 2 Å for each metal. Elements past Kr have def2's scalar-relativistic core potentials, and there is no other relativity, no spin–orbit coupling and no counterpoise correction. The second continuum is C-PCM, with 1.2 times the van der Waals radii (1.32 Å for H, and at least 2.4 Å for metals) and no surface tensions. The values in a vacuum are on the same structures. There most ions with two or more negative charges don't bind their last electrons, which only the basis holds in. Open shells are unrestricted. Several fillings of the centre's open shell were tried where its levels lie close.", "water": "With outer waters, a water molecule's chemical potential is the step from (H₂O)₁₂ to (H₂O)₁₃, by the means of about 16 searches of each. Without them, it's that of one molecule in the continuum, at 55.34 mol/L.", "properties": "Charges, spins and Wiberg's bond orders are of ωB97M-V's orbitals in SMD, in intrinsic atomic orbitals that are built on the free atoms' Hartree–Fock orbitals. The frontier levels are that calculation's too, where the lowest empty one is often a diffuse state, and the dipole is about the centre of mass.", "tests": "Of 464 species that were searched again with twice the starts, 13 came out over 14 kJ/mol lower with outer waters, which is 2.5 powers of ten in a constant, and 13 as much higher. The largest fall was 25 kJ/mol. Of 925 searches of outer waters on ions that had several, 1 ended over 25 kJ/mol above their middle one, or the lower of two. Such a stray is left out, but wouldn't be noticed in a complex with a ligand, which nearly always has only one. In 189 reactions with no outer waters, ωB97M-V/def2-QZVPPD was 2.9 kJ/mol from the main method on average (4.2% of their free energies' mean size). In 189 reactions with no outer waters, ωB97M-V by Psi4 was 0.9 kJ/mol from the main method on average (1.3% of their free energies' mean size).", "runs": "The runs below include those on rival forms, whose warnings needn't apply to the forms that are used."}, "results": [{"model": "with 12 outer waters", "equation": "[Fe(H₂O)₆]³⁺ + C₂H₄O₇P₂⁴⁻ ⇌ [Fe(C₂H₅O₇P₂)(OH)(H₂O)₃]⁻ + 2 H₂O", "known_error": "Against 553 binding constants that were measured, or follow from measured constants, ωB97M-V's values with 12 outer waters were 2.5 powers of ten off on average (50% of their mean size), with a mean error of +1.8. The other methods' average misses were: PBE0-D3(BJ) 3.3, r²SCAN-D4 2.9, CCSD(T) 2.5 (on 131). Between like-charged cases that differ only in the ion or the ligand, the 2741 changes were off by 67% of their measured mean size, and 92% of the 1754 of a power of ten or more had the right sign. Within one oxidation state, the 2708 changes were off by 67% of their measured mean size, and 92% of the 1736 of a power of ten or more had the right sign. The check of ωB97M-V, whose marks were 2 powers of ten, 50% and 85%, was missed. For the 172 with a ligand that we class, like this one, as binding by two donors, the mean error was +2.3, with a standard deviation of 1.8. For the 6 with this case's charges, the mean error was +11.4, with a standard deviation of 2.8. For the 19 with this ion, the mean error was +2.4, with a standard deviation of 4.2. For the 5 with this ligand, the mean error was +2.5, with a standard deviation of 1.8.", "scatter": "Independent searches of one solute's outer waters scatter by about 6 kJ/mol, which here is a standard deviation of about 1.3 in the value.", "log₁₀ K of binding": {"ωB97M-V": 21.7, "PBE0-D3(BJ)": 23.5, "r²SCAN-D4": 22.8}, "agreement": "The 3 methods agree in sign, and span 1.8, or 8% of ωB97M-V's value. They share the structures and the model of the water, whose errors aren't in that spread."}, {"model": "with no outer waters", "equation": "[Fe(H₂O)₆]³⁺ + C₂H₄O₇P₂⁴⁻ ⇌ [Fe(C₂H₅O₇P₂)(OH)(H₂O)₃]⁻ + 2 H₂O", "known_error": "Against 553 binding constants that were measured, or follow from measured constants, ωB97M-V's values with no outer waters were 9.3 powers of ten off on average (185% of their mean size), with a mean error of +9.3. The other methods' average misses were: PBE0-D3(BJ) 10.0, r²SCAN-D4 10.1, LC-ωPBE-D3(BJ) 10.4, CCSD(T) 9.1 (on 188). Between like-charged cases that differ only in the ion or the ligand, the 2741 changes were off by 121% of their measured mean size, and 93% of the 1754 of a power of ten or more had the right sign. Within one oxidation state, the 2708 changes were off by 120% of their measured mean size, and 93% of the 1736 of a power of ten or more had the right sign. The check of ωB97M-V, whose marks were 2 powers of ten, 50% and 85%, was missed. For the 172 with a ligand that we class, like this one, as binding by two donors, the mean error was +9.8, with a standard deviation of 4.6. For the 6 with this case's charges, the mean error was +37.6, with a standard deviation of 11.6. For the 19 with this ion, the mean error was +18.2, with a standard deviation of 9.7. For the 5 with this ligand, the mean error was +17.5, with a standard deviation of 4.3.", "log₁₀ K of binding": {"ωB97M-V": 54.6, "PBE0-D3(BJ)": 57.2, "r²SCAN-D4": 57.5, "LC-ωPBE-D3(BJ)": 56.5}, "agreement": "The 4 methods agree in sign, and span 2.9, or 5% of ωB97M-V's value. They share the structures and the model of the water, whose errors aren't in that spread.", "in_another_continuum": {"ωB97M-V in C-PCM": 83.4}}], "free_energy's_parts_kJ_per_mol": {"ωB97M-V energy in a vacuum": -4853.1, "ωB97M-V SMD solvation": 4552.4, "B3LYP-D4 nuclear motion, with spin and symmetry": -10.7, "total with no outer waters": -311.5, "ωB97M-V change to the model with outer waters": 187.8, "total with 12 outer waters": -123.7}, "species": [{"species": "[Fe(H₂O)₆]³⁺", "spin": "sextet", "spins_tried": ["sextet"], "ωB97M-V_⟨S²⟩": 8.754, "coordination_number": 6, "shape": "octahedral", "bonds_to_the_centre": [{"donor": "H₂O", "B3LYP-D4_lengths_Å": [2.031, 2.032, 2.033, 2.034, 2.035, 2.036], "ωB97M-V_bond_orders": [0.27, 0.26, 0.27, 0.27, 0.27, 0.27]}], "ωB97M-V_charges_e": {"Fe": 2.03, "H₂O, on average": 0.16}, "ωB97M-V_spin_on_the_centre": 4.42, "most_positive_proton": {"on": "O", "ωB97M-V_charge_e": 0.46, "B3LYP-D4_bond_length_Å": 0.974}, "ωB97M-V_levels_eV": {"highest filled": -12.939, "lowest empty": -2.692}, "ωB97M-V_dipole_D": 3.85, "ωB97M-V_SMD_solvation_energy_kJ_per_mol": -1959.8, "B3LYP-D4_zero_point_energy_kJ_per_mol": 389.2, "symmetry_number": 24, "searched": {"relaxations by the learned potential": 264, "constitutions ranked by DFT": 7, "forms that DFT began to relax": 4}, "its_clusters_with_outer_waters": [{"hydrogen_bonds_given_to_the_outer_waters": 12, "hydrogen_bonds_taken_from_them": 2, "ωB97M-V_charge_on_them_e": 1.03, "B3LYP-D4_bonds_to_the_centre_Å": {"H₂O": [2.023, 2.024, 2.038, 2.044, 2.055, 2.057]}, "ωB97M-V_chemical_potential_less_that_with_no_outer_waters_kJ_per_mol": -102.1}, {"hydrogen_bonds_given_to_the_outer_waters": 12, "hydrogen_bonds_taken_from_them": 1, "ωB97M-V_charge_on_them_e": 1.04, "B3LYP-D4_bonds_to_the_centre_Å": {"H₂O": [2.01, 2.022, 2.025, 2.03, 2.066, 2.083]}, "ωB97M-V_chemical_potential_less_that_with_no_outer_waters_kJ_per_mol": -101.3}, {"hydrogen_bonds_given_to_the_outer_waters": 12, "hydrogen_bonds_taken_from_them": 1, "ωB97M-V_charge_on_them_e": 1.06, "B3LYP-D4_bonds_to_the_centre_Å": {"H₂O": [2.021, 2.022, 2.025, 2.046, 2.066, 2.074]}, "ωB97M-V_chemical_potential_less_that_with_no_outer_waters_kJ_per_mol": -102.6}]}, {"species": "C₂H₄O₇P₂⁴⁻", "spin": "singlet", "the_ligands'_movable_protons_are_on": {"alcohol O": 1}, "most_positive_proton": {"on": "O", "ωB97M-V_charge_e": 0.375, "B3LYP-D4_bond_length_Å": 0.977}, "ωB97M-V_most_negative_donor's_charge_e": -1.23, "ωB97M-V_levels_eV": {"highest filled": -8.536, "lowest empty": 1.24}, "ωB97M-V_dipole_D": 9.44, "ωB97M-V_SMD_solvation_energy_kJ_per_mol": -3119.6, "B3LYP-D4_zero_point_energy_kJ_per_mol": 216.3, "symmetry_number": 1, "searched": {"relaxations by the learned potential": 264, "constitutions ranked by DFT": 2, "forms that DFT began to relax": 5}, "its_clusters_with_outer_waters": [{"hydrogen_bonds_given_to_the_outer_waters": 0, "hydrogen_bonds_taken_from_them": 15, "ωB97M-V_charge_on_them_e": -1.2, "ωB97M-V_chemical_potential_less_that_with_no_outer_waters_kJ_per_mol": -110.8}, {"hydrogen_bonds_given_to_the_outer_waters": 0, "hydrogen_bonds_taken_from_them": 14, "ωB97M-V_charge_on_them_e": -1.15, "ωB97M-V_chemical_potential_less_that_with_no_outer_waters_kJ_per_mol": -105.7}, {"hydrogen_bonds_given_to_the_outer_waters": 0, "hydrogen_bonds_taken_from_them": 15, "ωB97M-V_charge_on_them_e": -1.21, "ωB97M-V_chemical_potential_less_that_with_no_outer_waters_kJ_per_mol": -111.9}]}, {"species": "[Fe(C₂H₅O₇P₂)(OH)(H₂O)₃]⁻", "spin": "sextet", "spins_tried": ["sextet"], "ωB97M-V_⟨S²⟩": 8.756, "coordination_number": 6, "shape": "octahedral", "opposite_each_other": ["H₂O and OH", "H₂O and phosphoryl O of C₂H₅O₇P₂", "H₂O and phosphoryl O of C₂H₅O₇P₂"], "bonds_to_the_centre": [{"donor": "phosphoryl O of C₂H₅O₇P₂", "B3LYP-D4_lengths_Å": [1.951, 1.964], "ωB97M-V_bond_orders": [0.38, 0.34]}, {"donor": "OH", "B3LYP-D4_lengths_Å": [1.88], "ωB97M-V_bond_orders": [0.56]}, {"donor": "H₂O", "B3LYP-D4_lengths_Å": [2.178, 2.193, 2.2], "ωB97M-V_bond_orders": [0.16, 0.16, 0.16]}], "ωB97M-V_charges_e": {"Fe": 1.89, "C₂H₅O₇P₂": -2.44, "H₂O, on average": 0.07, "OH": -0.64}, "ωB97M-V_spin_on_the_centre": 4.3, "the_ligands'_movable_protons_are_on": {"alcohol O": 1, "phosphoryl O": 1}, "most_positive_proton": {"on": "O", "ωB97M-V_charge_e": 0.436, "B3LYP-D4_bond_length_Å": 0.971}, "ωB97M-V_levels_eV": {"highest filled": -9.52, "lowest empty": -0.657}, "ωB97M-V_dipole_D": 20.29, "ωB97M-V_SMD_solvation_energy_kJ_per_mol": -465.5, "B3LYP-D4_zero_point_energy_kJ_per_mol": 481.6, "symmetry_number": 1, "searched": {"relaxations by the learned potential": 1848, "constitutions ranked by DFT": 178, "forms that DFT began to relax": 35}, "other_forms": [{"form": "[Fe(C₂H₅O₇P₂)(OH)(H₂O)₂]⁻", "spin": "sextet", "shape": "trigonal bipyramidal", "donors": {"phosphoryl O of C₂H₅O₇P₂": 2, "H₂O": 2, "OH": 1}, "the_ligands'_movable_protons_are_on": {"alcohol O": 1, "phosphoryl O": 1}, "free_energy_above_it_with_no_outer_waters_kJ_per_mol": {"ωB97M-V": 10.4, "PBE0-D3(BJ)": 3.6, "r²SCAN-D4": 7.8, "LC-ωPBE-D3(BJ)": 2.6}}, {"form": "[Fe(C₂H₆O₇P₂)(OH)₂(H₂O)₂]⁻", "spin": "sextet", "shape": "octahedral", "donors": {"phosphoryl O of C₂H₆O₇P₂": 2, "H₂O": 2, "OH": 2}, "the_ligands'_movable_protons_are_on": {"phosphoryl O": 2, "alcohol O": 1}, "free_energy_above_it_with_no_outer_waters_kJ_per_mol": {"ωB97M-V": 22.4, "PBE0-D3(BJ)": 22.6, "r²SCAN-D4": 21.2, "LC-ωPBE-D3(BJ)": 24.6}}], "B3LYP-D4_harmonic_wavenumbers_cm⁻¹": "40 54 64 88 93 120 123 140 153 155 161 165 179 187 200 216 223 231 234 241 254 265 280 289 296 304 321 325 346 406 408 419 426 452 463 483 524 530 541 554 571 587 626 636 650 769 788 847 914 929 962 988 1006 1081 1099 1127 1141 1167 1245 1303 1378 1436 1440 1571 1583 1614 3036 3120 3123 3141 3215 3743 3745 3752 3792 3796 3820 3820", "B3LYP-D4_atoms_Å": "Fe 0.000 0.000 0.000; O 0.369 0.373 -1.879; P -0.218 -0.357 -3.131; O 0.324 0.214 -4.408; O -1.748 -0.417 -3.008; C 0.353 -2.120 -2.932; C 0.078 -2.930 -4.201; O 1.760 -2.070 -2.647; P -0.500 -2.868 -1.474; O -0.260 -1.927 -0.278; O -0.099 -4.283 -1.229; O -2.053 -2.808 -1.861; H 0.406 -3.973 -4.067; H -0.993 -2.935 -4.450; H 0.631 -2.493 -5.045; O -0.022 2.143 0.390; O -2.097 0.416 -0.516; O 1.708 -0.024 0.783; O -0.956 -0.216 1.962; H 2.120 -2.970 -2.698; H -2.232 -1.931 -2.305; H -0.916 2.523 0.368; H 0.352 2.401 1.248; H -2.145 0.157 -1.482; H -2.730 -0.159 -0.057; H 2.176 -0.869 0.696; H -0.308 -0.150 2.682; H -1.635 0.449 2.164", "its_clusters_with_outer_waters": [{"hydrogen_bonds_given_to_the_outer_waters": 5, "hydrogen_bonds_taken_from_them": 11, "ωB97M-V_charge_on_them_e": -0.29, "B3LYP-D4_bonds_to_the_centre_Å": {"phosphoryl O of C₂H₅O₇P₂": [1.965, 1.976], "OH": [1.905], "H₂O": [2.101, 2.186, 2.199]}, "ωB97M-V_chemical_potential_less_that_with_no_outer_waters_kJ_per_mol": -41.8}], "the_first_cluster's_B3LYP-D4_atoms_Å": "Fe 0.000 0.000 0.000; O 0.494 0.052 -1.901; P -0.214 -0.664 -3.097; O 0.461 -0.329 -4.404; O -1.719 -0.392 -3.038; C -0.048 -2.484 -2.777; C -0.605 -3.283 -3.962; O 1.341 -2.761 -2.594; P -0.965 -2.892 -1.221; O -0.548 -1.893 -0.144; O -0.794 -4.321 -0.807; O -2.507 -2.635 -1.584; H -0.559 -4.361 -3.749; H -1.648 -3.016 -4.177; H 0.002 -3.076 -4.854; O 0.236 2.069 0.278; O -1.981 0.687 -0.621; O 1.670 -0.360 0.842; O -1.002 -0.111 1.954; H 1.477 -3.735 -2.453; H -2.587 -1.794 -2.099; H -0.576 2.541 0.033; H 0.473 2.371 1.210; H -2.049 0.391 -1.567; H -2.673 0.178 -0.136; H 2.267 -0.901 0.266; H -0.476 -0.748 2.505; H -1.002 0.732 2.437; O 3.236 0.698 -2.208; H 3.341 0.449 -3.155; H 2.272 0.591 -2.061; O -3.376 -0.816 -5.136; H -2.799 -0.637 -4.350; H -3.945 -0.035 -5.213; O 3.199 -4.413 0.284; H 3.354 -3.496 -0.013; H 2.371 -4.373 0.823; O -1.025 -0.679 -6.721; H -0.439 -0.557 -5.939; H -1.915 -0.737 -6.312; O 0.794 -1.909 2.844; H 1.303 -1.393 2.159; H 1.297 -1.831 3.669; O 1.626 -5.357 -1.835; H 2.260 -5.124 -1.116; H 0.746 -5.231 -1.420; O 0.958 2.809 2.701; H 0.319 2.549 3.382; H 1.731 2.194 2.816; O -3.527 -1.006 0.910; H -3.335 -1.762 0.331; H -2.733 -0.920 1.474; O 3.120 -0.221 -4.835; H 2.135 -0.276 -4.720; H 3.255 0.436 -5.534; O 0.773 -4.426 1.592; H 0.705 -3.557 2.047; H 0.175 -4.367 0.816; O 3.022 1.077 2.629; H 2.558 0.506 1.953; H 3.155 0.503 3.399; O 3.244 -1.773 -0.919; H 3.506 -0.927 -1.349; H 2.508 -2.092 -1.495"}], "run_times": ["a search by a learned potential (OrbMol-v2, with a cheap continuum), with single points by B3LYP-D4 in C-PCM water in PySCF, 2 runs (3 to 22 atoms): 18 to 140 s each on 8 vCPUs (AMD EPYC, Intel Xeon).", "relaxation of the likeliest forms by B3LYP-D4 in C-PCM water, in PySCF, 2 runs (15 to 22 atoms): 344 to 554 s each on 8 vCPUs (AMD EPYC).", "a search by a learned potential (OrbMol-v2, with a cheap continuum), with single points and forces by B3LYP-D4 in C-PCM water in PySCF (22 atoms): 166 s on 8 vCPUs (AMD EPYC).", "relaxation of the likeliest forms by B3LYP-D4 in C-PCM water, in PySCF (3 atoms): 17 s on 4 vCPUs (AMD EPYC).", "vibrations by B3LYP-D4 in C-PCM water, in PySCF (3 atoms): 5 s on 4 vCPUs (AMD EPYC).", "def2-TZVPD single points in PySCF, in four functionals in SMD water, and in ωB97M-V also in C-PCM and a vacuum, 6 runs (3 to 22 atoms): 11 to 854 s each on 4 vCPUs (AMD EPYC).", "vibrations by B3LYP-D4 in C-PCM water, in PySCF, 2 runs (15 to 19 atoms): 218 to 302 s each on 16 vCPUs (AMD EPYC).", "a search of outer waters by a learned potential (OrbMol-v2, with a cheap continuum), 7 runs (51 to 64 atoms): 739 to 1,361 s each on 32 vCPUs (AMD EPYC, Intel Xeon).", "relaxation with outer waters by B3LYP-D4 in C-PCM water, in PySCF, 6 runs (51 to 55 atoms): 835 to 1,481 s each on 16 vCPUs (AMD EPYC, Intel Xeon).", "vibrations with outer waters by B3LYP-D4 in C-PCM water, in PySCF, 22 runs (51 to 64 atoms): 1,480 to 6,654 s each on 32 vCPUs (AMD EPYC, Intel Xeon).", "def2-TZVPD single points in PySCF, in three functionals in SMD water, 3 runs (55 atoms): 1,292 to 1,897 s each on 16 vCPUs (AMD EPYC).", "a search by a learned potential (OrbMol-v2, with a cheap continuum), with single points by B3LYP-D4 in C-PCM water in PySCF, 2 runs (15 to 31 atoms): 89 to 1,524 s each on 16 vCPUs (AMD EPYC, Intel Xeon).", "def2-TZVPD single points in PySCF, in three functionals in SMD water, 3 runs (51 atoms): 578 to 748 s each on 32 vCPUs (AMD EPYC, Intel Xeon).", "relaxation of the likeliest forms by B3LYP-D4 in C-PCM water, in PySCF, 6 runs (25 to 31 atoms): 470 to 2,067 s each on 16 vCPUs (AMD EPYC, Intel Xeon).", "a search by a learned potential (OrbMol-v2, with a cheap continuum), with single points and forces by B3LYP-D4 in C-PCM water in PySCF, 2 runs (31 atoms): 1,803 to 2,083 s each on 16 vCPUs (AMD EPYC).", "a search by a learned potential (OrbMol-v2, with a cheap continuum and a closed-shell stand-in for the centre), with single points by B3LYP-D4 in C-PCM water in PySCF (31 atoms): 720 s on 16 vCPUs (AMD EPYC).", "a search by a learned potential (OrbMol-v2, with a cheap continuum and a closed-shell stand-in for the centre), with single points and forces by B3LYP-D4 in C-PCM water in PySCF, 2 runs (28 to 31 atoms): 1,832 to 2,327 s each on 16 vCPUs (AMD EPYC, Intel Xeon).", "def2-TZVPD single points in PySCF, in four functionals in SMD water, and in ωB97M-V also in C-PCM and a vacuum, 18 runs (22 to 31 atoms): 787 to 2,536 s each on 8 vCPUs (AMD EPYC, Intel Xeon).", "vibrations by B3LYP-D4 in C-PCM water, in PySCF, 3 runs (25 to 28 atoms): 899 to 1,251 s each on 32 vCPUs (AMD EPYC).", "relaxation with outer waters by B3LYP-D4 in C-PCM water, in PySCF, 2 runs (64 atoms): 1,510 to 2,581 s each on 32 vCPUs (AMD EPYC).", "a search of outer waters by a learned potential (OrbMol-v2, with a cheap continuum), with a closed-shell stand-in for the centre (64 atoms): 1,786 s on 32 vCPUs (AMD EPYC).", "def2-TZVPD single points in PySCF, in three functionals in SMD water (64 atoms): 1,660 s on 60 vCPUs (Intel Xeon)."]}